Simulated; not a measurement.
{"formula": "Nb3InB2", "space_group": "P6_3/mmc", "property": "optical response and colour of a metal", "method": {"name": "r²SCAN", "program": "dft", "known_error": "In our tests on 21 metals, its reflectance near 633 nm missed the measured one by 4 percentage points in the median, but by 19 to 28 in copper, TiN and AuAl₂, and in an earlier test by 38 in VN."}, "notes": ["The spectrum is that of independent particles, without local fields or spin–orbit coupling. The free electrons' damping isn't calculated, but taken as 0.1 eV. The transitions between bands are smeared by 0.1 eV, and their lifetimes, which would smooth peaks and dips, are left out.", "A reflectance is a flat surface's at normal incidence, and the colour is that of its mirror reflection in daylight. They and ε are means over polarisations. The film is free-standing and has that mean ε, and the sunlight is AM1.5G. The sphere is far smaller than the wavelength, and a value for a range is a mean over photon energy. The dip is the lowest clear local minimum from 390 to 750 nm, and its place is only rough.", "The lowest plasmon is taken as the first energy at which ε₁ rises through zero with an ε₂ under 2, or under 5 if that zero is sharp. The strongest peak of energy loss can lie far higher. Over 8 eV ε₁ often grazes zero, so the plasmon can be many eV wide, and another zero could have counted. Its energy hasn't been tested against measurement."], "structure": {"cell": {"a": 3.287, "c": 19.519}, "sites": [["Nb", "2a", 0, 0, 0], ["Nb", "4f", "1/3", "2/3", 0.128], ["In", "2b", 0, 0, 0.25], ["B", "4f", "1/3", "2/3", 0.5693]], "relaxed_in": "r²SCAN", "starting_structure": "a calculated one from the Open Quantum Materials Database"}, "values": {"unscreened_plasma_energy_of_free_electrons_eV": 2.76, "least_unscreened_plasma_energy_over_polarisations_eV": 2.53, "polarisation_of_plasmon_and_onset": "across c", "lowest_plasmon_eV": 19.17, "interband_onset_eV": null, "reflectance_percent": {"450 nm": 49, "550 nm": 47, "633 nm": 48, "650 nm": 49}, "permittivity_at_633_nm": {"ε1": 6.1, "ε2": 18}, "dip_in_reflectance": {"wavelength_nm": 560, "reflectance_percent": 46}, "interband_ε2": {"0.5 eV": 49, "0.75 eV": 33, "1 eV": 23, "1.25 eV": 24, "1.5 eV": 28, "2 eV": 18, "3 eV": 20, "5 eV": 12}, "colour_CIELAB": {"L*": 74, "a*": 1, "b*": -2, "C*": 2}, "sunlight_absorbed_by_an_opaque_piece_percent": 48, "daylight_through_a_10_nm_film_percent": 24, "width_of_hyperbolic_range_eV": 0.0, "absorption_of_a_small_sphere_in_water_um2_per_um3": {"400 to 700 nm": 11, "700 to 1350 nm": 4.5}, "mean_interband_ε2_from_800_to_2500_nm": 29}, "ground_state": {"method": "r²SCAN", "program": "dft", "energy_above_hull_meV_per_atom": 77, "magnetic_order": "none"}, "notes_on_the_results": {"notes": ["The free electrons' plasma energy is 2.76 eV (2.9 across c and 2.5 along c). The plasmon is given for light polarised across c, where the crystal conducts best. That polarisation's ε₁ first rises through zero at 0.94 eV, but with an ε₂ of 26 that is too damped to count as a plasmon. The lowest zero that is sharp, or has little loss, is the plasmon at 19.17 eV.", "Up to 8 eV, the mean ε₂ of the transitions between bands has a local peak of 16 at 4.2 eV. For light polarised across c, the ε₂ of the transitions between bands is already over 1 at 0.3 eV, the lowest energy that is looked at, so no onset is given. A clear window, in which it stays under 1 just above the plasmon, is looked for only where the plasmon lies under 5 eV.", "The absorption of a small sphere of it in water has no strong, clear peak between 0.5 and 5 eV, but rises to 44 μm² per μm³ by 5 eV. The sphere's plasmon needs ε₁ near −3.5 and a small ε₂.", "From 0.40 eV to 0.94 eV, ε₁ is negative for one polarisation and positive for another, and that is the widest of several such stretches. But to count as hyperbolic it has to be larger in size than ε₂ in both, and no such range is 0.05 eV wide. Within that stretch it comes nearest at 0.50 eV, where ε is −14 + 63i across c and 8.9 + 38i along c."]}, "run_times": {"this_property": ["r²SCAN single point with independent-particle optics (12 atoms, 507 k-points, 145 bands, k·p interpolation between the k-points): 2.5 min on 4 vCPUs (Intel Xeon)."]}}